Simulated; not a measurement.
{"formula": "Mn2NiSi", "space_group": "F-43m", "property": "relaxed structure and formation energy", "method": {"name": "r²SCAN", "program": "dft", "known_error": "On magnetic metals in our tests, it missed measured formation enthalpies by 0.08 eV per atom and volumes by 2% on average. Its competing phases and elements may have used any of our builds. Put on one zero, their energies agreed within 0.13 meV per atom in nine of ten, but about one magnetic run in fifty ended in another state."}, "notes": ["A learned potential took the relaxation's first steps, and DFT finished it. No distortion of lower symmetry was looked for, except any that an order of spins or orbitals brings, so the crystal may be unstable against one.", "The hull is built from a list of measured and predicted phases of these elements, in the same method. Most of those were relaxed by a learned potential and then loosely by DFT, which in a few left the potential's cell as it was.", "In our tests the cohesive energies of 22 transition metals missed by 0.4 eV per atom on average, and a compound carries its elements' errors in proportion.", "The states at the Fermi level are averaged over about 0.1 eV.", "A label such as Mn1 counts that element's sites, in the structure's order.", "The formation energy is relative to antiferromagnetic δ-Mn (lower in r²SCAN than its usual form), ferromagnetic fcc Ni and diamond Si.", "The relaxed crystal is itself among the listed phases, one from the Materials Project.", "r²SCAN can give a metal moments that are too large, or that the real one lacks, and can choose the wrong order.", "r²SCAN's large moments on Mn made several metals' volumes over 5% too large in our tests."], "caution": "Some of these results are doubtful; see the notes after them.", "structure": {"cell": {"a": 5.769}, "sites": [["Mn", "4a", 0, 0, 0], ["Mn", "4c", 0.25, 0.25, 0.25], ["Ni", "4b", 0.5, 0.5, 0.5], ["Si", "4d", 0.75, 0.75, 0.75]], "relaxed_in": "r²SCAN", "before_relaxation": {"source": "a calculated one from the Materials Project", "space_group": "F-43m", "cell": {"a": 5.662}, "sites": [["Mn", "4a", 0, 0, 0], ["Mn", "4c", 0.25, 0.25, 0.25], ["Ni", "4b", 0.5, 0.5, 0.5], ["Si", "4d", 0.75, 0.75, 0.75]]}}, "values": {"formation_energy_eV_per_atom": -0.299, "energy_above_hull_meV_per_atom": 124, "cohesive_energy_eV_per_atom": 4.24, "band_gap_eV": 0.0, "states_at_fermi_level_per_eV_per_atom": 0.61, "unenhanced_sommerfeld_coefficient_mJ_per_K2_per_mol_of_atoms": 1.44, "density_g_per_cm3": 6.8, "volume_Å3_per_atom": 12.0, "magnetic_order": "ferrimagnetic", "kind_of_order_is_decided_in_this_method": true, "net_moment_μB_per_formula_unit": 0.73, "dimensions_of_bonding": 3, "is_polar": false, "nearest_neighbours_Å": {"Mn–Mn": 2.5, "Mn–Ni": 2.5, "Mn–Si": 2.5}, "neighbours": {"Mn1": "4 Mn at 2.50 Å, 4 Si at 2.50 Å and 6 Ni at 2.88 Å", "Mn2": "4 Mn at 2.50 Å, 4 Ni at 2.50 Å and 6 Si at 2.88 Å", "Ni": "10 Mn (4 at 2.50 and 6 at 2.88 Å) and 4 Si at 2.50 Å", "Si": "10 Mn (4 at 2.50 and 6 at 2.88 Å) and 4 Ni at 2.50 Å"}, "lowest_mixture_of_other_formulas": [{"formula": "Mn3Ni2Si", "space_group": "Fd-3m", "share_of_atoms": 0.562, "formation_energy_eV_per_atom": -0.409, "structure_is_from": "the Materials Project"}, {"formula": "Mn5Si3", "space_group": "P6_3/mcm", "share_of_atoms": 0.25, "formation_energy_eV_per_atom": -0.378, "structure_is_from": "the Materials Project"}, {"formula": "MnNiSi", "space_group": "Pnma", "share_of_atoms": 0.188, "formation_energy_eV_per_atom": -0.529, "structure_is_from": "the Materials Project"}], "energy_above_that_mixture_meV_per_atom": 124}, "notes_on_the_results": {"notes": ["Learned potentials relaxed some other structures of this formula and put them higher, and DFT didn't calculate them, so one may still be lower. The nearest is in space group I-4m2, and is estimated to lie about 25 meV per atom higher."]}, "run_times": {"relaxation_and_ground_state": ["The learned potential PET-OMat, first guess at the structure, which DFT may not use (4 atoms): 9 s on 4 vCPUs (AMD EPYC).", "r²SCAN single point, 19 runs (spin-polarised): from 7 s (4 atoms, 6×6×6 k-mesh) to 66 s (16 atoms, 256 k-points, light settings) on 4 vCPUs (Intel Xeon), summing to 6.1 min.", "r²SCAN single point, 2 runs (spin-polarised): 24 s (8 atoms, 3,456 k-points) and 71 s (16 atoms, 1,728 k-points) on 16 vCPUs.", "r²SCAN relaxation, 3 runs (4 atoms, spin-polarised): from 15 s (1,024 k-points, 5 steps) to 20 s (9×9×9 k-mesh, 7 steps) on 4 vCPUs (Intel Xeon), summing to 53 s.", "r²SCAN relaxation, 8 runs (spin-polarised): from 9 s (4 atoms, 17×17×17 k-mesh, 2 steps) to 35 s (16 atoms, 200 k-points, 9 steps) on 16 vCPUs, summing to 2.5 min.", "r²SCAN single point, 5 runs (4 atoms, spin-polarised): from 13 s (6×6×6 k-mesh) to 27 s (864 k-points, light settings) on 4 vCPUs (Intel Xeon), summing to 94 s.", "r²SCAN single point with band energies (4 atoms, 6,912 k-points, bands at 145 k-points, spin-polarised): 46 s on 4 vCPUs (Intel Xeon).", "Together these used 1.7 vCPU-hours."]}}